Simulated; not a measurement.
{"material": "amorphous SiO₂/largely crystalline HfO₂ with an oxide layer of 75% Ba and 25% Ga", "family": "dipole layers between amorphous silica and largely crystalline hafnia", "design": {"dopant": "Ba", "codopant": "Ga", "share": 25}, "added_cations_1e14_per_cm2": {"Ba": 5.44, "Ga": 1.81}, "method": "Learned potentials made this structure. NEP89 quenched the two films, and PET-MAD relaxed them, and then, with every mass set to 25 u, melted the middle of the stack at 5000 K, held it at 3200 K for 4.5 ps, cooled it to 1400 K in 9 ps and then to 100 K, and relaxed it. r²SCAN at 500 eV (PAW, Γ point, dipole correction) then relaxed it for up to 12 steps, towards 0.12 eV/Å. Atoms tagged 0 stayed where the potentials put them, and those tagged 2 moved as one body. The undoped stacks' and crystalline oxides' values were calculated beforehand in the DFT code, with the same PAW files. A threshold shift is the vacuum step of a blank, which is the same stack with a layer of HfO₂, less this stack's.", "check_against_measurements": "This method missed its check: for six elements, differences between mean shifts were 0.32 V off, where 0.25 was allowed and predicting no change gives 0.44. That supports a large change's direction, and not its size. The other quantities are unchecked. No measured shift was compared for Ba. No measured shift was compared for Ga.", "limits": "There is no silicon channel, gate metal or fixed charge, and the layer was put at the interface by hand. The potentials have no explicit long-range electrostatics. PET-MAD's energies favour large dipoles more than r²SCAN's do, so it probably exaggerates differences between layers. The slab's free faces can set its gap. The melt's height is fixed by an assumed volume for each oxide, which the added thickness mostly repeats.", "note": "This is one small glass. Its step scatters from glass to glass by 0.6 to 1.2 V, depending on the layer, so only the mean of many is a prediction. A state's shares are as the DFT code divides it among the atoms, and another division would give other shares.", "zero_of_the_shifts": "The blank only adds HfO₂ to HfO₂, which should shift nothing, yet its vacuum step lies 0.26 ± 0.05 V from that of the stack with no layer, for an unknown cause. So the zero of these shifts is unsure by about that much, and those from the blank were mostly more negative than the measured ones.", "threshold_shift_of_all_cells_V": {"mean": -0.986, "standard_error": 0.088, "cells": 128, "mean_from_the_stack_with_no_layer": -0.721}, "r2SCAN": {"vacuum_step_hafnia_less_silica_eV": -0.026, "slab_gap_eV": 3.77, "highest_filled_state_shares": {"O": 0.94, "Si": 0.0, "Hf": 0.03, "Ba": 0.02, "Ga": 0.01}, "lowest_empty_state_shares": {"O": 0.68, "Si": 0.23, "Hf": 0.01, "Ba": 0.08, "Ga": 0.01}, "threshold_shift_V": -1.467, "largest_force_left_eV_per_angstrom": 0.129, "dopants": {"Ba": {"effective_coordination_number": 5.15, "oxygen_bond_angstrom": 2.681, "share_of_its_oxygens_on_Si": 0.45, "share_of_its_oxygens_on_Hf": 0.59}, "Ga": {"effective_coordination_number": 4.07, "oxygen_bond_angstrom": 1.879, "share_of_its_oxygens_on_Si": 0.33, "share_of_its_oxygens_on_Hf": 0.56}}, "Si_O_Si_bridges": 43, "oxygens_on_one_Si": 10, "O_O_bonds": 0}, "HSE06_on_that_structure": {"vacuum_step_hafnia_less_silica_eV": -0.16, "slab_gap_eV": 4.711}, "structure_from_the_learned_potentials": {"cell_angstrom": [10.5, 10.5, 29.0], "elements": "O Si Si O O Si Si O O Si O O Si O O O O O Si O O O O O O O O O Si O O Si O O O Si Si O O O Si O O O Si O O Si O O Si Si Si O Si O O O O Si O O Si Si Si O Si Si O O O O Hf Hf O Hf Hf O O O Hf Hf O O O O O O O O O O Hf O O O Hf Hf Hf O O O O O O Hf O Hf O O O O O O O O O Hf Hf Hf O O O Hf O O O Hf O O Hf Hf Hf O O Hf O O Hf O O Hf O Hf Ba O Ba O O O O O Ba Ga Ba Ga O O Ba O Ba", "tags": "10001011111010010011000010101010111011110000100001011100011010100010011012111211221212221212222112122111222112121122222121111112121121222211112211111111111111111", "positions_angstrom": [[10.145, 0.124, 9.737], [2.773, 7.508, 5.929], [5.548, 6.995, 6.733], [3.584, 1.217, 7.674], [1.035, 3.162, 9.87], [3.217, 6.475, 8.439], [0.232, 4.503, 10.16], [2.593, 1.236, 10.161], [4.508, 10.122, 9.842], [4.924, 9.573, 11.371], [8.359, 2.51, 9.039], [2.497, 7.604, 7.528], [8.024, 3.359, 10.379], [8.548, 8.969, 5.771], [0.393, 4.509, 6.507], [9.378, 7.383, 11.619], [6.854, 7.806, 7.245], [10.115, 5.268, 8.87], [3.941, 1.056, 9.284], [5.94, 8.341, 11.363], [9.142, 8.653, 8.341], [6.147, 5.694, 5.971], [2.276, 0.732, 5.541], [8.913, 0.657, 7.308], [2.578, 2.906, 12.291], [10.33, 0.14, 5.163], [0.402, 1.632, 11.789], [8.212, 4.478, 7.214], [10.116, 0.307, 11.366], [4.796, 1.503, 5.391], [9.305, 4.176, 10.965], [2.027, 4.667, 6.461], [3.008, 6.911, 9.973], [8.582, 0.189, 11.95], [5.068, 2.199, 9.662], [0.05, 9.358, 8.761], [5.274, 3.819, 9.43], [3.712, 9.362, 12.393], [5.889, 0.328, 11.982], [1.533, 7.479, 12.148], [6.69, 4.342, 6.672], [7.545, 0.778, 5.047], [4.416, 7.71, 5.776], [2.776, 3.269, 6.051], [7.236, 0.768, 11.25], [5.593, 3.934, 7.814], [2.401, 5.958, 5.493], [9.656, 5.201, 7.323], [9.346, 6.672, 6.712], [7.412, 2.372, 11.5], [8.824, 0.057, 5.776], [1.771, 2.289, 11.081], [0.259, 8.134, 11.411], [0.677, 8.305, 9.807], [1.202, 10.078, 5.869], [2.55, 5.073, 7.949], [4.798, 6.534, 8.093], [1.238, 5.329, 11.104], [4.229, 4.64, 10.235], [6.364, 1.635, 5.804], [6.781, 4.35, 10.066], [6.475, 1.238, 7.387], [4.776, 3.728, 16.55], [3.366, 1.736, 6.158], [7.773, 1.135, 8.37], [0.888, 9.844, 7.459], [2.502, 6.38, 11.408], [8.456, 7.984, 7.037], [6.737, 3.186, 5.559], [3.514, 6.266, 12.671], [7.324, 0.284, 9.68], [1.851, 8.677, 5.275], [4.62, 3.964, 19.407], [4.552, 2.11, 23.527], [6.708, 7.366, 19.673], [8.126, 5.792, 19.645], [0.854, 8.325, 19.752], [2.8, 0.961, 23.951], [1.084, 9.711, 18.239], [7.028, 7.291, 16.633], [2.798, 10.027, 22.424], [6.304, 10.026, 22.422], [8.708, 4.336, 15.458], [4.551, 3.362, 21.945], [4.386, 1.959, 19.436], [6.303, 8.653, 23.892], [9.801, 8.652, 23.903], [8.062, 8.614, 21.94], [8.643, 5.243, 17.868], [2.799, 6.214, 23.952], [6.29, 9.901, 20.325], [4.551, 0.638, 22.136], [9.799, 4.772, 22.428], [8.051, 5.89, 22.132], [6.302, 0.961, 23.95], [9.434, 7.433, 19.734], [10.14, 0.672, 18.299], [4.551, 7.36, 23.524], [2.361, 8.675, 16.804], [1.043, 8.614, 21.94], [8.053, 3.364, 21.943], [9.886, 9.934, 20.303], [4.946, 7.889, 14.797], [10.282, 1.524, 16.534], [1.05, 0.641, 22.135], [2.798, 4.773, 22.43], [4.55, 5.888, 22.137], [2.425, 5.814, 18.273], [4.555, 6.088, 18.745], [6.302, 3.402, 23.898], [2.937, 9.704, 20.252], [8.053, 0.641, 22.132], [2.674, 4.44, 20.131], [6.429, 4.607, 20.258], [1.05, 3.363, 21.948], [2.797, 8.653, 23.892], [6.301, 6.212, 23.951], [8.053, 2.108, 23.525], [6.301, 4.774, 22.427], [4.548, 7.927, 19.812], [4.552, 8.613, 21.94], [8.325, 10.303, 18.263], [4.254, 8.592, 17.954], [10.03, 3.556, 16.736], [3.027, 6.704, 16.55], [9.745, 4.748, 20.394], [3.012, 0.168, 16.921], [8.052, 7.36, 23.523], [1.443, 1.653, 19.228], [9.797, 3.4, 23.902], [0.744, 3.464, 19.816], [5.096, 6.943, 16.563], [1.048, 7.361, 23.524], [2.182, 8.712, 14.86], [9.798, 6.208, 23.952], [9.801, 10.022, 22.425], [9.801, 0.957, 23.953], [1.048, 5.889, 22.136], [3.079, 0.621, 18.843], [9.589, 2.53, 18.899], [0.909, 3.799, 15.433], [7.998, 8.984, 19.76], [2.801, 3.403, 23.903], [1.05, 2.107, 23.53], [7.477, 8.63, 14.205], [1.093, 7.34, 17.952], [2.082, 1.569, 14.875], [9.121, 7.051, 14.922], [2.608, 7.169, 19.954], [5.844, 3.421, 17.765], [0.851, 4.493, 18.127], [5.282, 5.108, 15.801], [4.769, 3.961, 13.076], [3.459, 8.064, 13.684], [0.009, 5.405, 13.741], [8.299, 6.02, 16.185], [0.321, 9.595, 12.114], [3.489, 4.055, 17.571], [7.387, 7.01, 10.123], [4.398, 2.727, 15.359], [7.137, 1.918, 19.642]]}, "structure_after_r2SCAN": {"cell_angstrom": [10.5, 10.5, 29.0], "elements": "O Si Si O O Si Si O O Si O O Si O O O O O Si O O O O O O O O O Si O O Si O O O Si Si O O O Si O O O Si O O Si O O Si Si Si O Si O O O O Si O O Si Si Si O Si Si O O O O Hf Hf O Hf Hf O O O Hf Hf O O O O O O O O O O Hf O O O Hf Hf Hf O O O O O O Hf O Hf O O O O O O O O O Hf Hf Hf O O O Hf O O O Hf O O Hf Hf Hf O O Hf O O Hf O O Hf O Hf Ba O Ba O O O O O Ba Ga Ba Ga O O Ba O Ba", "tags": "10001011111010010011000010101010111011110000100001011100011010100010011012111211221212221212222112122111222112121122222121111112121121222211112211111111111111111", "positions_angstrom": [[10.112, 0.086, 9.742], [2.773, 7.508, 5.929], [5.548, 6.995, 6.733], [3.584, 1.217, 7.674], [0.85, 3.047, 9.802], [3.217, 6.475, 8.439], [0.151, 4.438, 10.153], [2.46, 1.137, 10.045], [4.456, 10.104, 9.799], [4.887, 9.497, 11.298], [8.308, 2.521, 9.029], [2.497, 7.604, 7.528], [7.955, 3.302, 10.404], [8.548, 8.969, 5.771], [0.393, 4.509, 6.507], [9.569, 7.185, 11.508], [6.854, 7.806, 7.245], [10.115, 5.268, 8.87], [3.875, 1.025, 9.275], [5.85, 8.249, 11.181], [9.142, 8.653, 8.341], [6.147, 5.694, 5.971], [2.276, 0.732, 5.541], [8.913, 0.657, 7.308], [2.531, 2.794, 12.123], [10.33, 0.14, 5.163], [0.352, 1.511, 11.781], [8.212, 4.478, 7.214], [10.087, 0.167, 11.375], [4.796, 1.503, 5.391], [9.216, 4.166, 10.942], [2.027, 4.667, 6.461], [3.018, 6.908, 9.944], [8.558, 0.013, 11.929], [4.958, 2.2, 9.69], [0.05, 9.358, 8.761], [5.195, 3.805, 9.409], [3.694, 9.288, 12.355], [5.853, 0.24, 11.922], [1.688, 7.331, 11.995], [6.69, 4.342, 6.672], [7.545, 0.778, 5.047], [4.416, 7.71, 5.776], [2.776, 3.269, 6.051], [7.235, 0.646, 11.241], [5.593, 3.934, 7.814], [2.401, 5.958, 5.493], [9.656, 5.201, 7.323], [9.346, 6.672, 6.712], [7.423, 2.25, 11.499], [8.824, 0.057, 5.776], [1.649, 2.189, 10.973], [0.397, 8.015, 11.326], [0.756, 8.3, 9.733], [1.202, 10.078, 5.869], [2.55, 5.073, 7.949], [4.798, 6.534, 8.093], [1.262, 5.165, 11.046], [4.096, 4.633, 10.143], [6.364, 1.635, 5.804], [6.669, 4.262, 10.139], [6.475, 1.238, 7.387], [4.515, 3.06, 16.051], [3.366, 1.736, 6.158], [7.773, 1.135, 8.37], [0.888, 9.844, 7.459], [2.589, 6.128, 11.28], [8.456, 7.984, 7.037], [6.737, 3.186, 5.559], [3.577, 5.987, 12.543], [7.323, 0.25, 9.649], [1.851, 8.677, 5.275], [4.225, 3.226, 18.883], [4.125, 1.345, 22.92], [6.264, 6.594, 19.234], [7.705, 5.025, 19.081], [0.42, 7.575, 19.143], [2.374, 0.197, 23.344], [0.699, 8.994, 17.649], [6.739, 6.636, 16.497], [2.372, 9.262, 21.817], [5.877, 9.261, 21.815], [8.559, 3.99, 14.83], [4.124, 2.598, 21.338], [4.038, 1.229, 18.893], [5.877, 7.888, 23.285], [9.375, 7.887, 23.296], [7.636, 7.85, 21.334], [8.239, 4.415, 17.329], [2.372, 5.449, 23.346], [5.893, 9.168, 19.699], [4.125, -0.127, 21.529], [9.372, 4.007, 21.821], [7.624, 5.126, 21.526], [5.876, 0.196, 23.343], [9.011, 6.673, 19.108], [9.748, -0.052, 17.668], [4.124, 6.596, 22.917], [2.082, 8.02, 16.354], [0.616, 7.85, 21.334], [7.627, 2.6, 21.336], [9.426, 9.189, 19.66], [4.795, 7.548, 14.633], [9.771, 0.792, 15.889], [0.624, -0.123, 21.528], [2.371, 4.009, 21.824], [4.123, 5.123, 21.53], [2.048, 5.077, 17.692], [4.166, 5.347, 18.217], [5.876, 2.638, 23.291], [2.505, 8.962, 19.677], [7.626, -0.124, 21.525], [2.257, 3.698, 19.533], [6.024, 3.84, 19.69], [0.623, 2.598, 21.341], [2.37, 7.889, 23.285], [5.874, 5.448, 23.344], [7.626, 1.343, 22.919], [5.874, 4.01, 21.82], [4.148, 7.152, 19.316], [4.125, 7.848, 21.334], [7.941, 9.481, 17.54], [3.942, 7.873, 17.472], [9.662, 2.879, 16.09], [2.723, 6.02, 15.993], [9.316, 3.983, 19.793], [2.738, -0.498, 16.44], [7.626, 6.596, 22.916], [1.039, 0.934, 18.596], [9.37, 2.635, 23.295], [0.326, 2.728, 19.212], [4.806, 6.294, 16.175], [0.621, 6.596, 22.918], [1.912, 8.154, 14.446], [9.371, 5.444, 23.346], [9.375, 9.258, 21.819], [9.374, 0.192, 23.346], [0.622, 5.124, 21.53], [2.707, -0.069, 18.342], [9.19, 1.769, 18.303], [0.646, 3.116, 14.946], [7.562, 8.202, 19.124], [2.374, 2.638, 23.296], [0.623, 1.343, 22.923], [7.376, 8.688, 14.909], [0.72, 6.604, 17.339], [1.952, 0.955, 14.325], [8.948, 6.816, 14.892], [2.175, 6.424, 19.364], [5.529, 2.715, 17.277], [0.456, 3.775, 17.538], [5.026, 4.476, 15.356], [4.819, 3.571, 12.805], [3.418, 7.781, 13.407], [0.317, 5.476, 13.887], [8.08, 5.512, 15.802], [0.377, 9.468, 12.069], [3.161, 3.336, 16.992], [7.483, 6.906, 10.231], [4.252, 2.062, 14.839], [6.769, 1.18, 19.084]]}, "run_times": ["melt and quench of 2 cells with the learned potential PET-MAD, 64 runs (161 atoms): 2,061 to 5,702 s each on 4 vCPUs (AMD EPYC, Intel Xeon).", "r²SCAN relaxation, 128 runs (161 atoms): 118 to 1,322 s each on 16 vCPUs (AMD EPYC, Intel Xeon).", "HSE06 single point, 4 runs (161 atoms): 533 to 965 s each on 16 vCPUs (AMD EPYC, Intel Xeon)."]}